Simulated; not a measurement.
{"formula": "TbBS3", "space_group": "Pna2_1", "property": "relaxed structure and formation energy", "method": {"name": "r²SCAN", "program": "our DFT code", "known_error": "On compounds of trivalent lanthanides with 4f in the core in our tests, it missed measured volumes by 1.5% and five formation enthalpies by 0.1 eV per atom on average. Its competing phases and elements may have used any of our builds. Put on one zero, their energies agreed within 0.13 meV per atom in nine of ten, but about one magnetic run in fifty ended in another state."}, "notes": ["A learned potential took the relaxation's first steps, and DFT finished it. No distortion of lower symmetry was looked for, except any that an order of spins or orbitals brings, so the crystal may be unstable against one.", "The hull is built from a list of measured and predicted phases of these elements, in the same method. Most of those were relaxed by a learned potential and then loosely by DFT, which in a few left the potential's cell as it was.", "A label such as S1 counts that element's sites, in the structure's order.", "Our list of phases has no other structure of this formula, so none was compared.", "Tb is calculated as trivalent, with its 4f electrons held in the core, so their moment and levels are left out. Its PAW file is pslibrary's, regenerated with an added f projector that was set by agreement with VASP.", "Holding 4f in the core leaves false steps in formation energy from one lanthanide to the next. The energy above the hull mostly cancels these steps. A frozen 4f shell overstates the lanthanides' contraction. In our r²SCAN tests against measured cells, insulators' volumes were typically 2% too large with Pr or Nd and 1 to 2% too small with Dy to Tm, against 0.5% too large with Y, La or Lu.", "The gap in r²SCAN is usually too narrow, but the 4f levels that are left out, above all Pr's and Tb's, can really lie inside a wide gap, and make the real one narrower still."], "structure": {"cell": {"a": 7.192, "b": 6.145, "c": 8.729}, "sites": [["Tb", "4a", 0.1213, 0.0535, 0], ["B", "4a", 0.1419, 0.6022, 0.1679], ["S", "4a", 0.0088, 0.373, 0.5041], ["S", "4a", 0.1746, 0.8274, 0.3014], ["S", "4a", 0.2079, 0.8656, 0.6955]], "relaxed_in": "r²SCAN", "before_relaxation": {"source": "a measured one from the Crystallography Open Database", "space_group": "Pna2_1", "cell": {"a": 7.205, "b": 6.078, "c": 8.719}, "sites": [["Tb", "4a", 0.1189, 0.0577, 0], ["B", "4a", 0.1522, 0.6028, 0.1761], ["S", "4a", 0.0072, 0.3782, 0.512], ["S", "4a", 0.1789, 0.8359, 0.3091], ["S", "4a", 0.2051, 0.8552, 0.7059]]}}, "values": {"formation_energy_eV_per_atom": -1.44, "energy_above_hull_meV_per_atom": 15, "band_gap_eV": 2.68, "gap_is_direct": false, "least_direct_gap_eV": 2.76, "density_g_per_cm3": 4.58, "volume_Å3_per_atom": 19.29, "magnetic_order_without_4f_moments": "none", "dimensions_of_bonding": 3, "is_polar": true, "nearest_neighbours_Å": {"B–S": 1.8, "Tb–S": 2.78}, "neighbours": {"Tb": "8 S at 2.78 to 3.00 Å [1 more S at 3.65 Å]", "B": "3 S (1 at 1.80, 1 at 1.82 and 1 at 1.83 Å)", "S1": "1 B at 1.80 Å and 2 Tb at 2.78 and 2.88 Å", "S2": "1 B at 1.82 Å and 3 Tb (1 at 2.83, 1 at 2.84 and 1 at 3.00 Å)", "S3": "1 B at 1.83 Å and 3 Tb (1 at 2.85 and 2 at 2.96 Å)"}, "shortest_distances_of_other_pairs_Å": {"Tb–B": 3.14}, "lowest_mixture_of_other_formulas": [{"formula": "B2S3", "space_group": "Cm", "share_of_atoms": 0.5, "formation_energy_eV_per_atom": -0.5, "structure_is_from": "our own calculations"}, {"formula": "Tb2S3", "space_group": "Pnma", "share_of_atoms": 0.5, "formation_energy_eV_per_atom": -2.41, "structure_is_from": "the Materials Project"}], "energy_above_that_mixture_meV_per_atom": 15}, "measured": ["Measured at 298 K: a = 7.205 Å, b = 6.078 Å and c = 8.719 Å (Borna et al., Zeitschrift für Kristallographie - New Crystal Structures 225, 225, 2010; COD 8103049). The relaxed volume is 1.0% larger. In the measured cell, the relaxed fractional coordinates put every atom within 0.08 Å of its measured place.", "Measured: volume 19.09 Å³/atom (298 K, diffraction)."], "notes_on_the_results": {"notes": ["Through its 8 S, Tb shares edges with 4 Tb and 2 B, and corners with 6 Tb and 4 B. Through its 3 S, B shares edges with 2 Tb, and corners with 4 Tb.", "The formation energy is relative to hcp Tb (taken without spin, though weak 5d moments would lower that metal by about 20 meV per atom in r²SCAN with 4f frozen), α-rhombohedral B and orthorhombic S₈.", "The relaxed crystal is itself among the listed phases, one from the Materials Project, and the Materials Project or the COD lists a sample in its space group.", "No moments survive from a start with parallel spins.", "The band gap is indirect, from the zone-boundary point k = (0, 0.5, 0.5) to a point near k = (0.28, 0.31, 0.04). The least direct gap lies at a point near k = (0.35, 0.48, 0.28). Here k is in the reciprocal axes of the conventional cell."]}, "run_times": {"relaxation_and_ground_state": ["Our DFT code, r²SCAN single point, 2 runs (20 atoms): 35 s (120 k-points) and 50 s (24 k-points, spin-polarised) on 4 vCPUs (Intel Xeon).", "Our DFT code, r²SCAN relaxation (20 atoms, 24 k-points, 7 steps): 30 s on 4 vCPUs (AMD EPYC).", "Our DFT code, r²SCAN single point with band energies, 3 runs (20 atoms, 24 k-points): from 11 s (bands at 25 k-points) to 15 s (bands at 42 k-points) on 16 vCPUs (AMD EPYC), summing to 38 s.", "Our DFT code, r²SCAN single point with band energies (20 atoms, 24 k-points, bands at 22 k-points): 21 s on 4 vCPUs (Intel Xeon).", "Together these used 19 vCPU-minutes."]}}